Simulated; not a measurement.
{"formula": "Eu2MnSi2O7", "space_group": "P-42_1m", "property": "piezoelectric response", "method": {"name": "PBEsol+U (U = 8.8 eV on Eu and 3.9 eV on Mn), from the Berry phases and stresses of strained cells, the Born charges and the vibrations at Γ, at 0 K, in its magnetic order", "program": "dft", "known_error": "In our tests of r²SCAN on three crystals like wurtzite, d₃₃ was 2 to 20% from the measured one, and a soft crystal's coefficients, or those whose electrons' and atoms' parts largely cancel, can be much further off; none of those tests was on a magnet or was in PBEsol+U."}, "notes": ["The coefficients are the independent ones of one domain, in Voigt's notation, with x along a and y in the plane of a and b. e is for a held strain, and d for a free crystal. Both change sign in the inverted crystal.", "The remaining notes are on the crystal's structure and ground state.", "r²SCAN can make the volume of a compound of divalent Eu 5% too small.", "r²SCAN puts europium's filled 4f states too high, so the real gap may be much wider than r²SCAN's.", "r²SCAN+U can choose the wrong magnetic order, or give one to a crystal that really has none."], "caution": "The crystal's structure or ground state is in some doubt; see the notes after the results.", "structure": {"cell": {"a": 8.128, "c": 5.141}, "sites": [["Eu", "4e", 0.1656, 0.6656, 0.4934], ["Mn", "2a", 0, 0, 0], ["Si", "4e", 0.3628, 0.8628, 0.0611], ["O", "2c", 0, 0.5, 0.8363], ["O", "4e", 0.3589, 0.8589, 0.7495], ["O", "8f", 0.0784, 0.1958, 0.79]], "relaxed_in": "r²SCAN+U (U = 1.7 eV on Mn)", "starting_structure": "a measured one from the Crystallography Open Database"}, "values": {"largest_longitudinal_e_C_per_m2": 0.07, "largest_longitudinal_d_pC_per_N": 0.8, "largest_shear_d_pC_per_N": 3.0, "size_of_hydrostatic_d_pC_per_N": 0.0, "largest_longitudinal_g_mV_m_per_N": 8.7, "largest_thickness_coupling_k2_percent": 0.0, "largest_shear_thickness_coupling_k2_percent": 0.2, "largest_clamped_film_e31f_C_per_m2": 0.14, "largest_harvesting_figure_GPa": 0.26, "e_C_per_m2": {"e14": -0.02, "e36": -0.14}, "d_pC_per_N": {"d14": -0.5, "d36": -3.0}, "elastic_constants_GPa": {"C11": 140, "C12": 82.4, "C13": 57.9, "C33": 133, "C44": 33.0, "C66": 45.1}}, "ground_state": {"method": "r²SCAN+U", "program": "dft", "energy_above_hull_meV_per_atom": 0, "magnetic_order": "ferrimagnetic"}, "notes_on_the_results": {"notes": ["In r²SCAN+U the gap is under 0.3 eV, so the crystal was relaxed again in PBEsol+U, with a U of 8.8 eV on Eu and 3.9 eV on Mn. These results are for that crystal, and the structure that is given is the one from which it began. The new cell is 0.1% larger, and its gap on the k-mesh is 2.84 eV. Part of any difference from a crystal whose values are in another functional is then the functional's.", "The longitudinal e is largest in size along (x, y, z) = (0.58, 0.58, 0.58), at −0.07 C/m². Of that, +0.11 comes from the electrons with the atoms held, and −0.18 from the atoms' shifts, to which the vibration at 881 cm⁻¹ (56% O and 44% Si, by kinetic energy) gives −0.16.", "A plate's most nearly longitudinal thickness vibration has a coupling k² of under 0.1%, however the plate is cut. A shear thickness vibration's k² is up to 0.2%, with the normal along (x, y, z) = (0.65, 0.00, 0.76). Its motion is along (x, y, z) = (0.00, 1.00, 0.00), with an e of 0.08 C/m² in size and a stiffness at zero field of 38.0 GPa. The static permittivity along that normal is 9.5.", "In a film that its substrate holds in the plane, the transverse coefficient e₃₁,f, which is the charge on its faces for a stretch in the plane, is up to 0.14 C/m² in size, with the film's normal along (x, y, z) = (0.28, 0.28, 0.92). With that normal, e₃₁,f is +0.14 C/m² for a stretch along (x, y, z) = (0.71, −0.71, 0.00), against −0.07 for one across that. Of the +0.14, −0.10 comes from the electrons with the atoms held, and +0.24 from the atoms' shifts, to which the vibration at 202 cm⁻¹ (36% O, 22% Si, 22% Mn and 20% Eu, by kinetic energy) gives +0.28. The harvesting figure e₃₁,f²/ε is up to 0.26 GPa, with the normal along (x, y, z) = (0.19, 0.19, 0.96), where the film's relative permittivity is 8.2.", "In size, the largest longitudinal d is 0.8 pC/N, along (x, y, z) = (0.58, 0.58, 0.58). The largest voltage coefficient g of a plate with electrodes on its faces, which is d over the free crystal's permittivity, both along its normal, is 8.7 mV m/N, along (x, y, z) = (0.55, 0.55, 0.62). The largest shear coefficient of any cut is 3.0 pC/N in size, with the field along c, and the shear in the plane normal to the field. The crystal isn't polar, so an equal pressure on all sides gives no polarisation.", "The remaining notes are on the crystal's structure and ground state.", "The lowest calculated mixture of competing phases rests on the fitted energy of Mn, with which that metal's compounds are usually off by 0.1 eV for each of its atoms, and seldom by over 0.3. Alloys and other metal-rich compounds of Mn are left out in r²SCAN+U, and one of them might lower the mixture.", "Going by its formulas, the lowest mixture of competing phases holds more trivalent Eu than the crystal does. r²SCAN binds that ion too weakly, and so puts the crystal too low against that mixture."]}, "run_times": {"this_property": ["PBEsol+U single point, 2 runs (24 atoms, spin-polarised): 24 s (24 k-points) and 67 s (128 k-points) on 4 vCPUs (AMD EPYC).", "PBEsol+U relaxation (24 atoms, 24 k-points, spin-polarised, 6 steps): 32 s on 4 vCPUs (AMD EPYC).", "PBEsol+U single point with band energies, 2 runs (24 atoms, 128 k-points, spin-polarised): 24 s (bands at 6 k-points) and 30 s (bands at 38 k-points) on 16 vCPUs (AMD EPYC).", "PBEsol+U DFPT Γ-point phonons, permittivity and Born charges with their ground state (24 atoms, 24 k-points, further k-points of its own for the field's response, spin-polarised): 2.0 min on 16 vCPUs (AMD EPYC).", "PBEsol+U single point with Berry-phase polarisation, 5 runs (24 atoms, 45 k-points, spin-polarised): 30 to 51 s each on 4 vCPUs (AMD EPYC), summing to 3.4 min.", "Together these used 68 vCPU-minutes."]}}